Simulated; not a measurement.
{"formula": "ZnInGaO4", "space_group": "R3m", "property": "point defect", "of": {"defect": "V on Ga's site"}, "method": {"name": "DD-RSH-CAM supercell at one k-point, with the atoms relaxed from where r²SCAN left them after a search in PBEsol, and corrected for its size, with r²SCAN's changes of energy in a larger supercell of 175 atoms", "program": "Our DFT code for the hybrid's energies, with VASP 6.6.1 for the search and the defect's orbitals, our DFT code for the band gap and the permittivities, and pydefect 0.10.1 for the correction", "known_error": "Only four levels of V to Ni in semiconductors were checked, which were 0.5 eV from measured ones on average and up to 1.2; those tests had no larger supercell and no relaxation in the hybrid. This method failed a later check on 3d metals on a host atom's site, though it would have passed without the cases in Ge. It missed 4 of 13 measured levels, and we allowed at most a fifth. With each missed one put at a band edge, it was off by 27% of the gap on average, and a guess of mid-gap by 28%. That leaves out 32 more, which it hadn't settled or hadn't been run for. Of the 8 in hosts other than Ge it missed 1, and was off by 19%, against that guess's 23%. Those checks against measurement, and any on this hybrid's levels in the notes, took its energies from VASP, and weren't repeated with our DFT code's, which are used here."}, "notes": ["Charges from +2 to −2 were calculated, in a supercell of 63 atoms whose images lie 9.9 Å apart. There, at one mean-value k-point, away from Γ, VASP relaxed 28 defect structures with PBEsol, and then, with r²SCAN, the best at each charge that the defect held. A relaxation stops, often at its first step in the second functional, once it is predicted to gain under 4 meV more in the first or 8 meV in the second, and that gain is counted. One that runs out of steps may have up to 50 meV left. The size correction (after Kumagai and Oba) uses a static permittivity of 9.4 to 13.0 by axis.", "Only the nearest neighbours are listed, so longer bonds may be left out.", "In our tests on nine oxides of Zn, Cd or main-group metals, DD-RSH-CAM's gap was always wider than the measured one, by 0.7 eV on average. So this gap may be too wide, and levels may lie nearer one edge or both than is given.", "The remaining notes are on the crystal's structure and ground state.", "The gap of an oxide of Zn, Cd, In or tetravalent Sn in r²SCAN is often half the real one."], "caution": "Some of these results are doubtful; see the notes after them.", "structure": {"cell": {"a": 3.311, "c": 25.764}, "sites": [["Zn", "3a", 0, 0, 0], ["In", "3a", 0, 0, 0.2157], ["Ga", "3a", 0, 0, 0.4316], ["O", "3a", 0, 0, 0.0977], ["O", "3a", 0, 0, 0.3553], ["O", "3a", 0, 0, 0.5074], ["O", "3a", 0, 0, 0.9235]], "relaxed_in": "r²SCAN", "starting_structure": "a calculated one from the Materials Project"}, "values": {"host_band_gap_eV": 4.46, "stable_charges": [2, 1, 0], "transition_levels": [{"charges": "+2/+1", "above_valence_band_eV": 1.52, "below_conduction_band_eV": 2.94}, {"charges": "+1/0", "above_valence_band_eV": 2.83, "below_conduction_band_eV": 1.63}], "capture_of_a_carrier": {"charge_before": 0, "captures": "hole", "zero_phonon_line_eV": 2.83, "relaxation_energy_eV": 1.34, "mean_phonon_energy_meV": 77, "huang_rhys_factor": 17.5, "classical_barrier_to_nonradiative_capture_eV": 0.41, "emission_peak_if_radiative_eV": 1.49, "emission_width_at_300_K_eV": 0.79}}, "ground_state": {"method": "r²SCAN", "program": "our DFT code", "energy_above_hull_meV_per_atom": 22, "magnetic_order": "none"}, "notes_on_the_results": {"notes": ["VASP then relaxed the perfect cell and five of the defect's structures in DD-RSH-CAM, on the same lattice. The perfect cell's atoms moved by up to 0.02 Å, which gained 0.06 eV, and the defect's structures were given the same moves beforehand. The valence-band top is the perfect cell's highest level, moved by r²SCAN's step from its k-point to the true top. The gap of 4.46 eV is DD-RSH-CAM's by our DFT code on r²SCAN's structure, plus the 0.04 eV by which relaxing widened it at the cell's k-point. DD-RSH-CAM's share of exact exchange falls from 100% at short range to 24% at long range, which is the inverse of the crystal's electronic permittivity, and is half way between at 0.3 Å. Our DFT code then relaxed each of VASP's DD-RSH-CAM supercells further, with its own PAW files, starting from VASP's spins, and sought no other spin. The hybrid's structures, energies and forces, the potentials for its size corrections and the perfect cell's moves, gain and levels are all our DFT code's. VASP's runs give only the shapes and heights of the defect's orbitals, which decide whether a state counts, and the atoms' shares of the spin.", "With r²SCAN, VASP also relaxed the states that are stable or nearly so in a larger supercell, of 175 atoms whose images lie 12.8 Å apart, and corrected them likewise. That changed their energies by +0.06 eV at +2, +0.02 eV at +1 and 0.00 eV at 0. DD-RSH-CAM wasn't run in that cell, and its energies at those charges are given the same changes.", "As the Fermi level rises through the gap, the defect's charge goes from +2 to +1, then 0. (+2/+1) lies 1.52 eV above the valence-band top and 2.94 eV below the conduction-band bottom. (+1/0) lies 2.83 eV above the valence-band top and 1.63 eV below the conduction-band bottom. No negative state was found to be stable in the gap.", "Counting from the valence-band top, the study from r²SCAN's energies, in HSE06's gap of 3.0 eV, has (+2/+1) at 1.70 eV; (+1/0) at 2.66 eV. That puts (+2/+1) 1.31 eV and (+1/0) 0.35 eV below HSE06's conduction-band bottom. That study's figures are by VASP.", "At a charge of +2, it has 5 O at 1.73 to 1.90 Å, where Ga had 5 O at 1.91 to 1.96 Å. At a charge of +1, with one unpaired electron and 96% of the atoms' spin on one V, it has 5 O at 1.76 to 1.95 Å, where Ga had 5 O at 1.91 to 1.96 Å. At a charge of 0, with two unpaired electrons and 97% of the atoms' spin on one V, it has 5 O at 1.94 to 2.06 Å, where Ga had 5 O at 1.91 to 1.96 Å.", "In DD-RSH-CAM some of the charge is in a band at a charge of −2, so that state is left out.", "At a charge of 0 the defect can capture a hole from the valence-band top, which frees 2.83 eV. The atoms then move, and give 1.34 eV to phonons, so the emission peaks at 1.49 eV. Of that relaxation, 0.36 eV is the correction for the cell's size, mostly for the ions' polarisation beyond it. The motion and its forces are only those within the cell. By the forces that set off that motion, the phonons' mean energy is 77 meV, and so the Huang–Rhys factor is 17. That makes the band 0.75 eV wide at half its height in the cold, and 0.79 eV at 300 K. The two states' parabolas cross 0.41 eV up, which is the classical barrier to capture without light. Any error in DD-RSH-CAM's gap passes into these energies. Stiff modes rule the phonons' mean energy, so the Huang–Rhys factor is a lower bound. This isn't the light of a transition within V's own d or f shells, which wasn't calculated. This hybrid's light wasn't checked against measurement.", "At a charge of 0 at least one starting structure didn't settle, or rearranged the whole cell, and is left out. Where V has a partly filled d or f shell, its levels are less sure, since its starting structures and spins come from semilocal functionals, and a hybrid too can misplace such a shell.", "The functionals r²SCAN, HSE06 and DD-RSH-CAM agree that this defect can turn positive (a donor level), and that it is stable at a charge of +2, +1 and 0. A level counts here however deep it is, and needn't dope the crystal. Of the levels that can be compared, (+1/0) differs most: r²SCAN, HSE06 and DD-RSH-CAM put it 88%, 75% and 63% of the way up their gaps, and differ by 25% of the gap. These results aren't independent: each hybrid starts from r²SCAN's structures and spins and tries no other charge, and r²SCAN takes HSE06's band edges. For r²SCAN this comparison takes VASP's results."]}, "run_times": {"this_property": ["Our DFT code, r²SCAN DFPT permittivity and Born charges with their ground state (7 atoms, 256 k-points, further k-points of its own for the field's response): 12 s on 16 vCPUs (AMD EPYC).", "Our DFT code, RPA@r²SCAN dielectric matrix at one q-point with its ground state (7 atoms, 16 k-points, 732 empty bands, 150 eV screening cutoff): 9 s on 4 vCPUs (AMD EPYC).", "Our DFT code, DD-RSH-CAM single point (7 atoms, 121 k-points): 15 s on 16 vCPUs (AMD EPYC).", "Our DFT code, DD-RSH-CAM's screened stand-in single point with band energies (7 atoms, 121 k-points, bands at 3 k-points): 36 s on 16 vCPUs (AMD EPYC).", "Our DFT code, r²SCAN single point (7 atoms, 121 k-points): 4 s on 4 vCPUs (AMD EPYC).", "Our DFT code, HSE06 single point with band energies (7 atoms, 121 k-points, bands at 3 k-points): 31 s on 16 vCPUs (AMD EPYC).", "Our DFT code, r²SCAN single point with band energies (7 atoms, 432 k-points, bands at 4 k-points): 5 s on 4 vCPUs (AMD EPYC).", "Our DFT code, r²SCAN DFPT Γ-point phonons, permittivity and Born charges with their ground state (7 atoms, 256 k-points, further k-points of its own for the field's response): 15 s on 16 vCPUs (AMD EPYC).", "pydefect, finite-size charge corrections, 35 runs: 2 to 4 s each on 4 vCPUs, summing to 79 s.", "Our DFT code, DD-RSH-CAM single point of a supercell, 2 runs (63 atoms, 1 k-point): 3.1 min and 10 min (spin-polarised) on 4 vCPUs (Intel Xeon).", "Our DFT code, DD-RSH-CAM further relaxation of a supercell's atoms, 6 runs (63 atoms, 1 k-point): from 5.3 min (3 steps) to 96 min (spin-polarised, 4 steps) on 4 vCPUs (Intel Xeon), summing to 5.1 h.", "Its runs, timed or not, include those on the perfect crystal, and the semilocal search for the defect's structures."]}}